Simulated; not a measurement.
{"material": "amorphous As₁₀Se₆₂Te₂₈", "family": "infrared chalcogenide glasses", "design": {"base": "Se", "second": "Te", "second_percent": 28, "third": "As", "third_percent": 10, "fourth": null, "fourth_percent": 0}, "nominal_atomic_percent": {"As": 10.0, "Se": 62.0, "Te": 28.0}, "method": "One cell of this glass. A learned potential (a NEP) made a melt of about 100 atoms at 1400 K. The DFT code then cooled it on r²SCAN+rVV10's own forces, from 1200 to 300 K at 14 K/ps under 0.3 GPa, at Γ, with large-core PAW datasets, a cutoff of 300 eV, a smearing of 0.15 eV, steps of 10 fs and a loose convergence of the electrons. It then relaxed the atoms and the volume at 0 K, with its usual datasets. One cell's values scatter about the glass's. The load was chosen to bring six trial glasses near their measured densities when a learned potential cooled them. So fast a quench leaves more disorder than a real glass has, and the composition may really crystallise or unmix. The DFT code calculated the cells in r²SCAN+rVV10 at Γ, without spin. A cell counts as relaxed if no force is over 0.15 eV/Å. A learned potential proposes how the ions follow a strain or a field, and directions in which it slides are pinned. That can leave one cell's modulus a fifth too high. The moduli are Voigt's averages, an upper bound. Neighbours are counted within 0.4 Å of the sum of their covalent radii but not across four-membered rings, and their means are over the atoms. The mean bond length averages each kind of bond's median. The formation energy is from the elements' crystals, in the same build and at the same cutoff but on their own k-meshes, with no correction. The electrons' responses are plain r²SCAN's. ε∞ and the Born charges are by perturbation theory, on a shifted 2×2×2 mesh. The spectrum is the DFT code's, of independent electrons on a 2×2×2 mesh, with the empty bands raised by HSE06's shift. Tauc's line is fitted where α is 100,000 to 400,000 per cm. The index is at 1550 nm, from that spectrum alone. The index leaves out the defects' absorption, below the Tauc gap or under 0.25 eV in r²SCAN. From that cut up to the foot of the range of Tauc's fit, or to 0.2 eV above the cut if that is higher, ε₂ is capped by a curve of Tauc's form, (1 − cut/E)², which is scaled to meet the spectrum there, so that ε₂ falls to zero with no step. That shape is a choice. The cut, and the share of ε₂ that the cap keeps, are the whole glass's. A nearly gapless cell's index can be a fifth from the others'. In plain r²SCAN this cell's gap is 1.03 eV at Γ, but 0.91 eV on the spectrum's mesh, so a gap at Γ overstates its band gap.", "check_against_measurements": "None of these values has been checked against measurements.", "atoms_in_the_cell": {"As": 10, "Se": 62, "Te": 28}, "density_g_per_cm3": 4.725, "youngs_modulus_gpa": null, "mean_coordination": 2.12, "mean_bond_length_angstrom": 2.49, "formation_energy_ev_per_atom": 0.063, "static_dielectric_constant": 13.788, "refractive_index": 3.059, "tauc_gap_ev": null, "bulk_modulus_gpa": null, "shear_modulus_gpa": null, "electronic_dielectric_constant": 9.34, "hse06_gap_between_levels_at_gamma_ev": 1.448, "failures": [], "structure_relaxed_by_dft": {"cubic_cell_side_angstrom": 14.797, "positions_angstrom": {"As": [[13.497, 4.758, 3.767], [12.617, 2.313, 7.229], [7.567, 12.305, 2.301], [2.582, 13.548, 5.619], [3.597, 8.132, 0.308], [14.441, 4.9, 11.775], [3.167, 13.833, 8.946], [1.326, 7.42, 4.419], [0.105, 7.891, 9.661], [7.8, 3.274, 4.56]], "Se": [[10.506, 13.931, 0.775], [0.064, 9.319, 3.651], [8.28, 6.463, 1.298], [3.493, 7.896, 3.555], [0.391, 13.751, 6.621], [3.267, 7.238, 12.912], [5.103, 6.421, 6.951], [3.965, 8.583, 7.028], [5.076, 13.723, 10.418], [3.98, 5.623, 3.172], [8.513, 0.509, 7.005], [14.047, 11.316, 9.019], [12.267, 4.841, 1.675], [7.668, 1.92, 10.096], [13.093, 5.783, 7.001], [11.251, 9.289, 13.576], [11.619, 5.044, 5.277], [7.955, 5.787, 4.9], [14.002, 0.062, 10.106], [8.013, 13.248, 12.8], [2.265, 11.817, 3.927], [12.774, 8.273, 4.104], [12.212, 0.369, 8.514], [5.38, 12.76, 1.314], [0.726, 14.068, 13.365], [7.101, 4.379, 1.489], [3.661, 2.805, 0.411], [7.92, 10.919, 12.907], [10.832, 7.45, 10.079], [6.65, 3.574, 8.868], [11.583, 11.636, 8.601], [13.097, 6.867, 0.889], [13.374, 13.127, 3.562], [2.814, 2.238, 3.986], [8.121, 11.163, 7.925], [9.577, 13.682, 11.081], [1.467, 6.008, 8.981], [0.589, 6.313, 0.462], [14.202, 7.283, 11.901], [5.786, 9.155, 0.242], [2.666, 10.354, 0.458], [1.719, 8.213, 6.759], [9.82, 2.729, 3.466], [5.508, 1.65, 1.331], [9.054, 2.809, 6.576], [1.763, 9.587, 10.319], [3.709, 8.437, 10.936], [11.311, 10.268, 11.461], [0.314, 4.334, 14.115], [3.09, 13.849, 13.909], [11.44, 11.4, 6.319], [10.264, 10.979, 3.377], [11.284, 4.757, 12.833], [8.215, 14.389, 3.281], [1.94, 4.927, 11.019], [13.695, 2.359, 3.909], [5.506, 4.284, 12.378], [3.751, 12.191, 7.253], [9.593, 6.349, 3.39], [0.055, 11.39, 6.902], [9.377, 10.383, 14.666], [6.931, 7.831, 9.639]], "Te": [[11.8, 12.773, 12.029], [0.467, 2.307, 7.02], [12.139, 4.307, 8.886], [3.737, 4.772, 5.61], [10.953, 2.442, 11.712], [0.656, 2.133, 9.762], [6.65, 0.044, 5.298], [12.047, 1.116, 0.915], [0.948, 2.425, 2.332], [9.365, 5.78, 11.523], [12.98, 1.128, 13.019], [6.831, 8.523, 2.452], [4.271, 14.675, 2.739], [7.725, 3.033, 12.517], [6.101, 11.058, 4.11], [11.893, 11.878, 1.81], [4.007, 12.25, 12.208], [6.345, 10.427, 9.529], [8.997, 7.412, 8.295], [0.121, 11.706, 12.662], [4.099, 0.99, 7.423], [12.177, 8.864, 6.486], [0.911, 13.567, 2.627], [3.937, 2.295, 12.729], [0.123, 10.198, 0.161], [9.084, 2.859, 0.937], [4.152, 3.036, 9.251], [7.842, 9.705, 5.839]]}}, "notes_on_the_results": {"why_null": "Values of tauc_gap_ev that aren't known to be sound are left out. Values of youngs_modulus_gpa, bulk_modulus_gpa and shear_modulus_gpa that aren't known to be sound are left out."}, "run_times": ["melt and quench on a learned NEP in LAMMPS, and an anneal on PET-MAD-S 1.6, of which only 4 hot melts are used here, 6 runs (100 atoms): 1,015 to 2,062 s each on 4 vCPUs (AMD EPYC).", "r²SCAN+rVV10 dynamics in the DFT code, for one of a quench's four stages, 16 runs (100 atoms): 180 to 327 s each on one H100.", "r²SCAN+rVV10 relaxation, 4 runs (100 atoms): 130 to 228 s each on 8 vCPUs (AMD EPYC).", "r²SCAN optical spectrum and HSE06 levels in the DFT code, 4 runs (100 atoms): 133 to 194 s each on 16 vCPUs (AMD EPYC).", "r²SCAN+rVV10 elastic constants in the DFT code, with the ions' moves proposed by the learned potential PET-MAD-S 1.6, 4 runs (100 atoms): 222 to 827 s each on 16 vCPUs (AMD EPYC, Intel Xeon).", "r²SCAN response to a field in the DFT code, 4 runs (100 atoms): 21 to 32 s each on one H100.", "r²SCAN+rVV10 force constants in the DFT code, along moves proposed by the learned potential PET-MAD-S 1.6, 4 runs (100 atoms): 188 to 294 s each on 16 vCPUs (AMD EPYC, Intel Xeon)."]}